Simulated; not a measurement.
{"formula": "AgTiO(AsO4)", "space_group": "C2/c", "property": "refractive index and optical absorption", "method": {"name": "r²SCAN by independent particles, moved to HSE06's gap, without excitons, local fields, phonons or spin–orbit coupling", "program": "dft", "known_error": "In our tests on 54 crystals with direct gaps over 1.2 eV, it missed the refractive index measured below the gap by 3% on average, while Abbe numbers were about a quarter too high, and absorption near the edge was often only half the measured."}, "notes": ["The onsets share the error of HSE06's gap. In our tests on 25 oxides of early transition metals to which it gave 2 to 4 eV, HSE06 missed the measured gap, mostly an edge of absorption, by 0.4 eV on average, and was usually too wide.", "The remaining notes are on the crystal's structure and ground state.", "r²SCAN puts Cu's and Ag's filled d levels too high, so such a compound's gap is typically 0.8 to 1.5 eV too narrow, and can close."], "caution": "Some of these results are doubtful; see the notes after them.", "structure": {"cell": {"a": 6.789, "b": 8.902, "c": 7.179, "beta": 114.47}, "sites": [["Ag", "4e", 0, 0.3252, 0.25], ["Ti", "4a", 0, 0, 0], ["As", "4e", 0, 0.6833, 0.25], ["O", "4e", 0, 0.0583, 0.25], ["O", "8f", 0.0988, 0.2092, 0.6133], ["O", "8f", 0.1924, 0.431, 0.914]], "relaxed_in": "r²SCAN", "starting_structure": "a calculated one from the Alexandria database"}, "values": {"refractive_index_at_long_wavelengths": 2.1, "electronic_permittivity": 4.41, "refractive_index_at_589_nm": 2.19, "refractive_index_at_589_nm_by_polarisation": {"perpendicular to the bc plane": 2.06, "along b": 2.1, "along c": 2.38}, "birefringence_at_long_wavelengths": 0.253, "birefringence_at_589_nm": 0.312, "abbe_number": 16, "onset_of_direct_absorption_at_1_per_μm_eV": 3.35, "onset_above_band_gap_eV": 0.27, "onset_of_direct_absorption_at_10_per_μm_eV": 3.49, "direct_absorption_at_589_nm_per_μm": 0, "efficiency_of_an_ideal_solar_cell_0.5_μm_thick_by_direct_absorption_percent": 2.2}, "ground_state": {"method": "r²SCAN", "program": "dft", "energy_above_hull_meV_per_atom": 4, "magnetic_order": "none"}, "notes_on_the_results": {"notes": ["Every transition is moved up by 1.26 eV, which makes the least direct gap 3.08 eV, as in HSE06. That is also its band gap.", "The transition across r²SCAN's least direct gap, at Γ, is forbidden or nearly so: its Kane energy 2|p|²/m is under 0.01 eV. The first transition at that point whose mean Kane energy is 1 eV or more lies 2.37 eV higher.", "Some polarisation reaches 1 per μm at 3.27 eV, and at 3.44 eV all of them do, a spread of 0.17 eV. The first polarisation lies nearly perpendicular to the ab plane and the last along b, 90° apart.", "Up to 10 eV, the mean ε₂, smoothed, has peaks of 2.3 at 4.1 eV, 5.1 at 6.0 eV and 3.7 at 8.2 eV.", "Sunlight (AM1.5G) offers 1.4 mA/cm² above the band gap of 3.08 eV, of which a film 500 nm thick on a mirror, with no reflection at its front, absorbs 0.9. With only the radiative loss of a perfect absorber with that gap, a film's efficiency would be 2.2%.", "Spin–orbit coupling, which is left out, narrows the band gap by 0.05 eV, and may move the onsets by as much."]}, "run_times": {"this_property": ["HSE06 single point with band energies (16 atoms, 48 k-points, bands at 3 k-points): 28 s on 16 vCPUs (AMD EPYC).", "r²SCAN single point with independent-particle optics, 2 runs (16 atoms, 100 k-points): 28 s (1 k-point for the optics, 33 empty bands) and 6.8 min (55 empty bands) on 4 vCPUs (AMD EPYC).", "Together these used 36 vCPU-minutes."]}}